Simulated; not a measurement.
{"molecule": "HfH(vinyl)3", "what": "The cross section and rate for the ionisation of hydridotrivinylhafnium by electrons, with its polarisability, in the gas", "formula": "C6H10Hf", "ligands": {"vinyl": "vinyl"}, "about": "Each species is calculated as one molecule in vacuum, in its lowest form found. Molecules are chosen to fill series, and some have never been made.", "note": "HfH(vinyl)3 has 3 further Hf–C contacts at a bonding distance (2.61 Å) and 3 further Hf–H contacts at a bonding distance (2.36, 2.37 Å).", "series": ["The ions of MH(vinyl)3, in the gas", "The ions of HfHX3, in the gas", "The ions of HfH₄₋ₙ(vinyl)ₙ, in the gas"], "method": {"structure": "The lowest form found of the neutral, a singlet, from starts that the learned potential OrbMol-v2 proposed. It was relaxed in ωB97X-D3(BJ), in PySCF.", "cross_section": "The binary-encounter-Bethe (BEB) model of Kim and Rudd (Phys. Rev. A 50, 3954), a formula with no fitted constant, on the binding and kinetic energies of Hartree–Fock orbitals from PySCF 2.15.1. Those are in def2-TZVP. The level with the largest share (98%) of the orbital that ωB97X-D3(BJ)'s ion lacks is moved to ωB97M-V's vertical ionisation energy, as is any that lies above that, and the others keep Hartree–Fock's energies, which are often too deep. The rates depend strongly on those levels, so they're rougher than the peak. It's the total over all the ions that a collision gives, but leaves out excitation followed by autoionisation. Orbitals of like energies are listed together. Atoms beyond Ne have that basis uncontracted, and SBKJC core potentials, after Huo and Kim (Chem. Phys. Lett. 319, 576). Ionisation from those cores is left out.", "on_G₀W₀'s_levels": "The same sum, on ωB97X-D3(BJ)'s orbitals in that basis, with their binding energies from PySCF's G₀W₀ (density-fitted, by analytic continuation), and with no level moved. Each estimates a band of the photoelectron spectrum, without spin–orbit coupling, though beyond about 20 eV a real band often breaks up into satellites. Levels that DFT puts deeper than 40 eV only keep DFT's energies, and are marked so. A level's make-up is Löwdin's, in the free atoms' orbitals.", "dipole_and_polarisability": "ωB97M-V without its VV10 term, in PySCF, with all electrons in x2c-TZVPPall and diffuse functions. The polarisability is the electronic part alone, from the dipole in small static fields."}, "checks_against_measurements": ["On 1 measured peak cross section of a transition metal's compound, BEB on Hartree–Fock's levels is off by 0.30 Å² (2.0%), but that is too few to judge. BEB on G₀W₀'s levels is off by 9.7%.", "The rates, and the cross sections away from the peak, aren't checked.", "On 23 measured first photoelectron bands of transition metals' compounds (mostly closed shells), G₀W₀ is off by a mean of 0.25 eV (2.6%) and at most 0.7 eV, which passes the limit of 5% that was set beforehand. Their deeper levels aren't checked.", "On 16 measured polarisabilities (of hydrides, halides, three metallocenes and OsO4), ωB97M-V is off by a mean of 0.31 Å³ (3.6%), which passes the limit of 6% that was set beforehand, as do its trends. It had no case like this one, so this counts as unchecked."], "vertical_ionisation_energy_eV": {"ωB97M-V": 9.66, "PBE0-D3(BJ)": 9.29, "r²SCAN-D4": 9.02, "B2GP-PLYP-D3(BJ)": 9.49, "CCSD(T)": 9.64}, "Hartree–Fock_orbitals_[binding_eV,kinetic_eV,electrons]": [[10.1, 26.5, 2], [10.6, 20.8, 2, "moved to the ionisation energy"], [10.9, 30.6, 6], [11.0, 27.1, 4], [15.2, 31.8, 4], [15.7, 30.2, 2], [17.2, 27.6, 4], [17.6, 25.3, 2], [21.0, 33.2, 6], [28.1, 40.7, 6], [44.6, 43.1, 6], [81.2, 33.1, 2], [305.6, 435.9, 12]], "BEB_cross_section_Å²": {"10 eV": 0.0606, "12 eV": 1.32, "15 eV": 3.93, "20 eV": 8.13, "30 eV": 14.1, "50 eV": 18.6, "70 eV": 19.4, "100 eV": 18.7, "200 eV": 14.6, "500 eV": 8.47, "1000 eV": 5.11}, "its_peak": {"eV": 70, "Å²": 19.4}, "BEB_rate_coefficient_for_Maxwellian_electrons_m³_per_s": {"kT = 2 eV": {"value": 6.4e-16, "with_the_methods'_highest_and_lowest_ionisation_energies": [6.4e-16, 7.4e-16]}, "kT = 3 eV": {"value": 5e-15, "with_the_methods'_highest_and_lowest_ionisation_energies": [5e-15, 5.5e-15]}, "kT = 5 eV": {"value": 3e-14, "with_the_methods'_highest_and_lowest_ionisation_energies": [3e-14, 3.2e-14]}, "kT = 10 eV": {"value": 1.5e-13, "with_the_methods'_highest_and_lowest_ionisation_energies": [1.5e-13, 1.5e-13]}}, "on_G₀W₀'s_levels": {"G₀W₀_levels_[binding_eV,kinetic_eV,electrons,make-up]": [[9.8, 34.5, 4, "56% C 2p, 26% Hf 5d"], [9.9, 23.0, 2, "53% H 1s"], [9.9, 29.1, 2, "57% C 2p, 27% H 1s"], [10.1, 28.5, 2, "98% C 2p"], [10.8, 26.0, 4, "88% C 2p"], [13.9, 32.4, 4, "60% C 2p, 34% H 1s"], [14.3, 30.5, 2, "56% C 2p, 31% H 1s"], [15.8, 28.2, 4, "66% C 2p, 27% H 1s"], [16.1, 25.7, 2, "65% C 2p, 27% H 1s"], [18.7, 33.9, 2, "33% H 1s, 33% C 2p"], [18.7, 34.1, 4, "32% C 2p, 31% H 1s"], [24.1, 41.4, 6, "63% C 2s"], [40.5, 43.0, 6, "97% Hf 5p", "DFT's"], [72.8, 33.6, 2, "95% Hf 5s", "DFT's"], [279.6, 435.5, 12, "99% C 1s", "DFT's"]], "BEB_cross_section_Å²": {"10 eV": 0.088, "12 eV": 1.82, "15 eV": 4.72, "20 eV": 9.59, "30 eV": 16.2, "50 eV": 20.9, "70 eV": 21.7, "100 eV": 20.7, "200 eV": 16.1, "500 eV": 9.27, "1000 eV": 5.58}, "its_peak": {"eV": 68, "Å²": 21.7}, "BEB_rate_coefficient_for_Maxwellian_electrons_m³_per_s": {"kT = 2 eV": 8.3e-16, "kT = 3 eV": 6.1e-15, "kT = 5 eV": 3.6e-14, "kT = 10 eV": 1.7e-13}, "agreement": "Its first level, at 9.79 eV, is 1% above ωB97M-V's vertical ionisation energy. Its peak is 12% above that on Hartree–Fock's levels, and its rate at kT = 3 eV is 23% above theirs."}, "in_ωB97M-V": {"dipole_moment_D": 0.02, "mean_polarisability_Å³": 17.2}, "atoms_in_ωB97X-D3(BJ)_Å": "Hf 0.000 0.000 0.000; H -1.472 -1.114 -0.412; C -1.246 0.245 2.284; C -0.082 0.850 2.001; H -1.752 -0.413 1.534; H -1.815 0.309 3.221; H 0.405 1.491 2.743; C -0.879 1.361 -2.051; C 0.198 1.710 -1.332; H -1.469 0.444 -1.800; H -1.294 1.890 -2.920; H 0.770 2.608 -1.587; C 1.359 -2.184 -0.462; C 1.920 -1.020 -0.102; H 1.875 -3.131 -0.670; H 0.251 -2.279 -0.584; H 3.005 -0.939 0.014", "run_times": ["ωB97X-D3(BJ) relaxations of a neutral species, with its vibrations, and its single points in four functionals and with spin–orbit coupling, and its ions at that structure, its Hartree–Fock orbitals and its dipole in small fields, in PySCF (17 atoms): 958 s on 8 vCPUs (AMD EPYC).", "ωB97X-D3(BJ) single points of a neutral and its cation, with the neutral's Hartree–Fock orbitals and G0W0 levels, in PySCF (17 atoms): 82 s on 8 vCPUs (AMD EPYC)."]}